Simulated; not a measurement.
{"formula": "ZnSi64", "space_group": "P-43m", "property": "phonon spectrum", "method": {"name": "harmonic phonons by finite displacements in r²SCAN", "program": "The DFT code for the forces and phonopy 4.13 for the interpolation, with our own scripts for the force constants and sums", "known_error": "In our tests on crystals that r²SCAN makes metals without moments, the entropy at 298 K was typically 2% from the measured one and at worst 13% too low (13 crystals), the highest optical frequency at Γ, without any longitudinal shift, typically 4% and at worst 14% (14), and the zone's boundary wasn't tested."}, "notes": ["The force constants are from frozen waves at 4 distinct wavevectors, on a superlattice that is at least 21 Å across.", "The electrons are smeared by 0.15 eV, which weakens any anomaly that comes from the Fermi surface.", "The sums over the modes are given whether or not the crystal survives to each temperature, and leave out anharmonicity, thermal expansion and the electrons' part.", "But for a few atoms, the crystal's cell is nearly 32 copies of a smaller one.", "The smaller cell's bands and phonon branches are folded into this one's zone, so a gap may be direct, or a state or mode lie at Γ, only by that folding.", "The k-points can move a metal's low modes far: in our tests a denser mesh raised one by half in one metal, and made a large imaginary one real in another.", "An instability that the Fermi surface causes between the calculated wavevectors could be missed, as could a weak one to a uniform strain.", "The Debye temperature is that of a Debye spectrum with the same mean frequency, and can lie far from the usual one, which rests on the sound waves.", "The dispersion's lines are in the reciprocal axes of the conventional cell, and run from Γ up to the wave that doubles the primitive cell. A point with * is interpolated, which is least sure for the lowest branches, and can make a real mode imaginary. Only the lowest and the highest modes are listed, and … stands for the rest."], "caution": "Some of these results are doubtful; see the notes after them.", "structure": {"cell": {"a": 10.915}, "sites": [["Zn", "1a", 0, 0, 0], ["Si", "4e", 0.1297, 0.1297, 0.1297], ["Si", "4e", 0.2545, 0.2545, 0.2545], ["Si", "4e", 0.625, 0.625, 0.625], ["Si", "4e", 0.75, 0.75, 0.75], ["Si", "6f", 0.2529, 0, 0], ["Si", "6g", 0.2501, 0.5, 0.5], ["Si", "12h", 0.2503, 0.5, 0], ["Si", "12i", 0.1255, 0.1255, 0.624], ["Si", "12i", 0.3762, 0.3762, 0.1247]], "relaxed_in": "r²SCAN", "starting_structure": "a calculated one from the Open Quantum Materials Database"}, "values": {"has_imaginary_modes": false, "highest_frequency_cm-1": 510, "optical_frequencies_at_gamma_cm-1": [93, 93, 93, 116, 116, 116, 121, 121, 121, 123, 123, 132, 132, 132, 132, 132, 132, 133, 133, 133, 138, 138, 138, 143, 143, 143, 144, 144, 144, 145, 152, 152, 154, 154, 154, 156, 156, 156, 176, 176, 176, 200, 200, 200, 200, 200, 201, 201, 201, 204, 206, 206, 206, 209, 210, 210, 210, 210, 210, 211, 211, 211, 217, 217, 217, 237, 237, 237, 241, 241, 245, 280, 280, 280, 283, 283, 283, 285, 285, 285, 288, 288, 288, 342, 342, 347, 347, 347, 354, 354, 354, 356, 356, 356, 356, 373, 373, 373, 374, 394, 394, 394, 400, 400, 404, 407, 407, 407, 411, 414, 414, 414, 417, 417, 419, 419, 419, 421, 422, 422, 422, 424, 424, 424, 446, 446, 446, 449, 449, 460, 460, 460, 460, 460, 460, 466, 466, 466, 466, 467, 467, 467, 467, 467, 471, 471, 471, 471, 471, 471, 472, 472, 472, 474, 474, 474, 474, 475, 475, 475, 475, 475, 475, 484, 484, 484, 484, 484, 485, 485, 485, 486, 488, 488, 488, 489, 489, 489, 489, 489, 489, 489, 489, 491, 491, 491, 491, 492, 492, 510, 510, 510], "frequencies_at_zone_boundary_cm-1": {"X": [74, 74, 80, 80, 97, 104, 104, 123, 127, 129, 129, 129, 131, 133, 135, 135, 137, 140, 140, 142, 142, 143, 145, 146, 146, 153, 153, 154, 154, 155, 156, 156, 157, 158, 159, 159, 160, 160, 160, 160, 161, 162, 171, 172, 172, 175, 175, 176, 177, 178, 180, 180, 180, 183, 183, 184, 184, 184, 197, 197, 208, 218, 220, 221, 221, 221, 221, 222, 222, 241, 241, 247, 247, 248, 249, 249, 249, 315, 315, 318, 318, 320, 323, 325, 325, 325, 326, 326, 329, 329, 330, 330, 332, 336, 338, 363, 371, 371, 371, 373, 382, 382, 382, 382, 382, 382, 383, 387, 387, 388, 388, 407, 407, 412, 412, 420, 420, 420, 421, 421, 421, 422, 437, 441, 441, 442, 442, 454, 456, 456, 458, 459, 459, 460, 460, 460, 461, 461, 461, 462, 462, 463, 464, 464, 464, 464, 464, 466, 466, 470, 470, 470, 471, 471, 473, 473, 475, 476, 476, 476, 479, 479, 479, 479, 479, 480, 480, 481, 481, 481, 481, 481, 482, 482, 483, 483, 484, 484, 484, 485, 485, 486, 487, 488, 488, 488, 488, 488, 488, 495, 495, 499, 499, 504, 507], "M": [81, 81, 88, 92, 93, 104, 104, 116, 116, 117, 124, 124, 124, 125, 125, 125, 130, 139, 139, 148, 149, 149, 152, 152, 154, 154, 156, 156, 157, 157, 158, 158, 158, 159, 160, 164, 165, 168, 168, 172, 172, 172, 173, 173, 173, 173, 174, 174, 176, 176, 180, 180, 181, 181, 181, 182, 190, 190, 190, 196, 197, 197, 200, 200, 206, 206, 212, 221, 221, 222, 222, 275, 278, 280, 280, 282, 284, 284, 286, 312, 312, 314, 315, 320, 320, 321, 321, 331, 332, 332, 333, 334, 337, 337, 337, 352, 357, 364, 364, 369, 369, 370, 372, 383, 383, 385, 385, 391, 393, 394, 394, 415, 416, 416, 416, 418, 418, 421, 427, 427, 428, 430, 434, 441, 441, 442, 445, 451, 452, 453, 453, 454, 456, 456, 456, 461, 462, 463, 463, 466, 466, 466, 467, 467, 467, 467, 468, 468, 469, 469, 470, 470, 471, 471, 472, 474, 474, 474, 475, 475, 475, 476, 478, 479, 479, 479, 479, 481, 481, 481, 481, 482, 482, 482, 482, 483, 484, 485, 485, 485, 487, 487, 488, 488, 488, 489, 491, 491, 497, 497, 497, 497, 497, 497, 499], "R": [81, 81, 81, 98, 98, 98, 98, 98, 99, 99, 99, 99, 99, 99, 102, 102, 126, 126, 126, 146, 146, 146, 148, 148, 148, 149, 149, 149, 149, 149, 149, 151, 151, 151, 151, 151, 151, 151, 155, 155, 176, 176, 176, 202, 202, 202, 203, 204, 204, 204, 204, 204, 204, 206, 206, 206, 206, 206, 207, 207, 207, 208, 208, 208, 214, 214, 214, 225, 225, 225, 228, 228, 228, 229, 235, 310, 310, 310, 312, 312, 317, 319, 319, 319, 320, 321, 321, 321, 322, 322, 322, 323, 323, 323, 324, 324, 327, 327, 327, 388, 388, 388, 394, 394, 404, 408, 408, 408, 409, 409, 409, 413, 413, 413, 414, 414, 415, 415, 415, 417, 417, 417, 422, 427, 427, 427, 446, 446, 448, 448, 448, 464, 464, 464, 464, 465, 465, 465, 465, 465, 465, 466, 466, 468, 469, 469, 469, 470, 470, 470, 473, 473, 476, 476, 476, 477, 477, 477, 477, 479, 479, 479, 479, 480, 480, 480, 481, 481, 481, 481, 481, 481, 482, 482, 482, 484, 484, 484, 486, 491, 491, 491, 491, 491, 494, 494, 494, 495, 495, 495, 496, 496, 496, 496, 496]}, "dispersion_cm-1": {"(ζ, 0, 0)": {"ζ = 0": [0, 0, 0, 93, 93, 93, 116, 116, 116, 121, 121, 121, 123, 123, 132, 132, 132, 132, 132, 132, 133, 133, 133, 138, 138, 138, 143, 143, 143, 144, 144, 144, 145, 152, 152, 154, 154, 154, 156, 156, 156, "…", 489, 489, 489, 491, 491, 491, 491, 492, 492, 510, 510, 510], "ζ = 1/4*": [41, 41, 61, 93, 93, 98, 113, 113, 120, 124, 124, 127, 129, 129, 130, 133, 135, 136, 136, 138, 139, "…", 490, 490, 490, 490, 499, 506, 506, 509], "ζ = 1/2": [74, 74, 80, 80, 97, 104, 104, 123, 127, 129, 129, 129, 131, 133, 135, 135, 137, 140, 140, 142, 142, "…", 488, 488, 495, 495, 499, 499, 504, 507]}, "(ζ, ζ, 0)": {"ζ = 0": [0, 0, 0, 93, 93, 93, 116, 116, 116, 121, 121, 121, 123, 123, 132, 132, 132, 132, 132, 132, 133, 133, 133, 138, 138, 138, 143, 143, 143, 144, 144, 144, 145, 152, 152, 154, 154, 154, 156, 156, 156, "…", 489, 489, 489, 491, 491, 491, 491, 492, 492, 510, 510, 510], "ζ = 1/4*": [46, 58, 88, 93, 94, 101, 112, 118, 118, 121, 121, 122, 127, 129, 129, 131, "…", 496, 497, 504, 504, 507], "ζ = 1/2": [81, 81, 88, 92, 93, 104, 104, 117, 117, 117, 124, 124, 125, 125, 125, 125, 130, 139, 139, 148, "…", 497, 497, 497, 497, 497, 497, 499]}, "(ζ, ζ, ζ)": {"ζ = 0": [0, 0, 0, 93, 93, 93, 116, 116, 116, 121, 121, 121, 123, 123, 132, 132, 132, 132, 132, 132, 133, 133, 133, 138, 138, 138, 143, 143, 143, 144, 144, 144, 145, 152, 152, 154, 154, 154, 156, 156, 156, "…", 489, 489, 489, 491, 491, 491, 491, 492, 492, 510, 510, 510], "ζ = 1/4*": [58, 58, 92, 92, 94, 110, 112, 112, 117, 117, 119, 121, 121, 121, 127, 127, 130, 130, 138, 138, 144, 146, 146, 148, "…", 491, 491, 494, 496, 496, 502, 504, 504], "ζ = 1/2": [81, 81, 81, 98, 98, 98, 98, 98, 99, 99, 99, 99, 99, 99, 102, 102, 126, 126, 126, 146, 146, 146, 148, 148, 148, 149, 149, 149, 149, 149, 149, 151, 151, 151, 151, 151, 151, 151, 155, 155, "…", 491, 491, 491, 494, 494, 494, 495, 495, 495, 496, 496, 496, 496, 496]}}, "density_of_states": {"bin_width_cm-1": 40, "percent_of_modes": [0, 1, 4, 13, 12, 7, 2, 5, 7, 6, 8, 22, 14]}, "mean_frequency_cm-1": 328, "mean_frequency_by_element_cm-1": {"Zn": 137, "Si": 331}, "debye_temperature_of_the_mean_frequency_K": 630, "widest_gap_cm-1": 0, "zero_point_energy_meV_per_atom": 61.0, "vibrational_free_energy_meV_per_atom": {"50 K": 61, "100 K": 60, "200 K": 51, "298 K": 35, "600 K": -51, "1000 K": -222}, "vibrational_entropy_J_per_K_mol_atoms": {"50 K": 0.8, "100 K": 4.0, "200 K": 12.1, "298 K": 19.2, "600 K": 34.6, "1000 K": 46.9}, "isochoric_heat_capacity_J_per_K_mol_atoms": {"50 K": 2.3, "100 K": 7.5, "200 K": 15.9, "298 K": 19.9, "600 K": 23.5, "1000 K": 24.4}, "isochoric_specific_heat_at_298_K_J_per_g_K": 0.694, "mean_on_site_force_constant_N_per_m": {"Zn": 94, "Si": 213}, "rms_displacement_along_one_axis_at_298_K_Å": {"Zn": 0.1, "Si": 0.077}, "rms_displacement_along_one_axis_at_0_K_Å": {"Zn": 0.048, "Si": 0.049}}, "ground_state": {"method": "r²SCAN", "program": "dft", "energy_above_hull_meV_per_atom": 39, "magnetic_order": "none"}, "notes_on_the_results": {"notes": ["The zone's boundary is listed only where a wave doubles the cell. The softest mode there has 77% of its kinetic energy on Si and 23% on Zn, and moves the atoms mostly across the wavevector. Zn moves furthest.", "The spectrum has no gap wider than 6 cm⁻¹.", "It's calculated as a metal, without LO–TO splitting, so if the real crystal has a gap, the top of each band of modes may be too low.", "The remaining notes are on the crystal's structure and ground state.", "In r²SCAN, a gap as narrow as this crystal's is often half the real one, or less."]}, "run_times": {"this_property": ["r²SCAN single point, 92 runs: from 13 s (65 atoms, 32 k-points) to 2.5 min (130 atoms, 16 k-points) on 16 vCPUs, summing to 2.0 h.", "phonopy, phonon spectrum and thermal properties from given force constants (65 atoms): 3 s on 4 vCPUs (AMD EPYC).", "phonopy, phonon density of states from given force constants (65 atoms): 2 s on 4 vCPUs (AMD EPYC).", "phonopy, phonon dispersion from given force constants (65 atoms): 2 s on 4 vCPUs (AMD EPYC).", "Together these used 32 vCPU-hours."]}}